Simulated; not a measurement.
{"kind": "a ferroelectric domain wall in a random alloy", "material": "Hf₀.₁₂₅Zr₀.₈₇₅O₂", "phase": "the polar orthorhombic phase (Pca2₁), with its long axis a, its polar and spacer layers of oxygen stacked along b, and its polar axis c. Its non-polar parent is taken as the cubic fluorite", "condition": "on its own relaxed lattice", "wall": "180° wall on (010), with the tetragonal pattern reversed and the polar layers in register, which is locally Pbca", "domains": "B is A under the operation (a,b,−c) about a cation's site of the cubic fluorite. The tetragonal pattern is the oxygen columns' alternating shift along a.", "route": "As the wall moves, the threefold oxygens pass through the cations' plane, into the next tetrahedron along c. A layer that is half switched shears towards the monoclinic phase, and isn't counted as a form of this wall.", "method": "Plane-wave PAW DFT at 0 K, with no applied field and no zero-point energy, in the DFT code, whose builds are named with the runs below. The main method is r²SCAN+rVV10, on whose forces the structures were relaxed. The periodic cell has 168 sites and two walls, and is 35 Å long. It holds one random arrangement (number 2), with the guests spread evenly over the planes, and its lattice is the single domain's, relaxed in the host's shape. The wall's energy is the mean of four walls, from two cells in which the domains have changed places, so that the alloy's local preference for either domain cancels. One wall was then put at four places, 5.1 Å apart, which climbing elastic bands join. The learned potential PET-MAD proposed starts and steps. It relaxed 6 shaken copies of each single domain, 11 of each place of the wall and several starting paths for each band, and DFT tried the lowest. A copy of a single domain in which a row had reversed wasn't counted, though in a rich alloy one can be lower. The values in r²SCAN, PBEsol, LDA and HSE06 are single points on the main method's structures, stretched as each one's lattice of the pure host is, which tend to agree better than separate relaxations would. In a rich alloy the pure host's stretch leaves the other methods under stress. The DFT code's energies are on a shifted 2×2×1 k-mesh, at a cutoff of 540 eV (510 in HSE06). Its search for lower electronic states was on for each of those points, which were closed shells, without spin.", "numerical_checks": "One arrangement in a small cell is only a sample. Along one series of AlScN the wall's energy strayed from a smooth trend by up to about 20%. Barriers hold only for the cell that is named, since in AlN eight lone defects' effects on one changed by 100% of their mean size, on average, in a cell of twice the area.", "series": ["The 180° wall on (010), with the tetragonal pattern reversed and the polar layers in register, which is locally Pbca, moving so that the threefold oxygens pass through the cations' plane, into the next tetrahedron along c, in HfO₂ alloyed with Zr, in arrangement 2, changing the share of its Hf that is replaced", "The 180° wall on (010), with the tetragonal pattern reversed and the polar layers in register, which is locally Pbca, moving so that the threefold oxygens pass through the cations' plane, into the next tetrahedron along c, in HfO₂ with about 88% of its Hf replaced, in arrangement 2, changing the guests"], "lab_check": "No measured wall energy, barrier or binding energy was found for HfO₂ or ZrO₂, so these values are unchecked. Of the first twelve 180° walls calculated in Hf₀.₅Zr₀.₅O₂, the main method's lowest is the one that is locally Pbca, which is the one that has been imaged (PMC8814215). That is a weak test, since earlier calculations agree. A preprint's line scans find more La at two of HfO₂'s walls than in the domains (arXiv:2603.15041), and our mark, set beforehand, was that La paired with a vacancy binds by over 0.05 eV at more than half of the walls. It does so at four of the six that were calculated, one of them by only 0.07 eV, and the other two give no binding, since the vacancy hops. That too is weak, as it tests only a sign, and our rule for telling a hop was settled after those runs.", "wall_energy_mJ_per_m2": {"r²SCAN+rVV10": -24, "r²SCAN": -13, "PBEsol": -17, "LDA": -26, "HSE06": -4}, "mean_barrier_of_the_three_steps_in_both_directions_mJ_per_m2": {"r²SCAN+rVV10": 210, "r²SCAN": 219, "PBEsol": 211, "LDA": 225, "HSE06": 248}, "agreement": "The methods agree on the sign of the wall's energy, and span 85% of the largest value. The methods agree on the sign of the mean barrier to one step of the wall, and span 15% of the largest value.", "frame": "The wall lies in the xy plane, with the domain A above it and B below, and a step moves it upwards, so that B grows. From the non-polar parent, A's cations are shifted against its anions towards +x, and B's towards −x, and at a 90° wall both towards +z as well. A row is a line of atoms along x.", "steps": [{"band": 1, "cations_beside_the_oxygens_that_move": {"Zr": 7, "Hf": 1}, "barrier_upwards_and_downwards_eV": {"r²SCAN+rVV10": [0.709, 0.699], "r²SCAN": [0.741, 0.733], "PBEsol": [0.709, 0.701], "LDA": [0.743, 0.735], "HSE06": [0.835, 0.83]}}, {"band": 2, "cations_beside_the_oxygens_that_move": {"Zr": 7, "Hf": 1}, "barrier_upwards_and_downwards_eV": {"r²SCAN+rVV10": [0.697, 0.71], "r²SCAN": [0.732, 0.743], "PBEsol": [0.701, 0.711], "LDA": [0.733, 0.745], "HSE06": [0.832, 0.837]}}, {"band": 3, "cations_beside_the_oxygens_that_move": {"Zr": 7, "Hf": 1}, "barrier_upwards_and_downwards_eV": {"r²SCAN+rVV10": [0.703, 0.695], "r²SCAN": [0.735, 0.729], "PBEsol": [0.704, 0.697], "LDA": [0.739, 0.73], "HSE06": [0.829, 0.828]}}], "in_r²SCAN+rVV10": {"lattice_Å": {"a": 5.265, "b": 5.056, "c": 5.078}, "shift_between_the_domains_as_a_share_of_the_pure_host's": 1.016, "wall's_area_in_the_cell_Å2": 53.5, "pure_host's_wall_energy_mJ_per_m2": -39, "bonds_and_charges": {"about": "An ion's neighbours are the counter-ions within 1.27 times the mean of its three shortest bonds.", "in_a_single_domain": {"O": {"least_and_most_Bader_charge": [-1.36, -1.34]}, "Zr": {"ions_by_number_of_neighbours": {"7": 49}, "shortest_mean_longest_bond_Å": [2.03, 2.16, 2.258], "least_and_most_Bader_charge": [2.69, 2.69]}, "Hf": {"ions_by_number_of_neighbours": {"7": 7}, "shortest_mean_longest_bond_Å": [2.03, 2.146, 2.237], "least_and_most_Bader_charge": [2.73, 2.73]}}, "within_2.9_Å_of_the_walls": {"O": {"least_and_most_Bader_charge": [-1.36, -1.34]}, "Zr": {"ions_by_number_of_neighbours": {"7": 15}, "shortest_mean_longest_bond_Å": [2.033, 2.158, 2.235], "least_and_most_Bader_charge": [2.69, 2.69]}, "Hf": {"ions_by_number_of_neighbours": {"7": 1}, "shortest_mean_longest_bond_Å": [2.034, 2.144, 2.21], "least_and_most_Bader_charge": [2.73, 2.73]}}}, "about_the_shift_between_the_domains": "It's the oxygens' travel on this route, which grows as the polar distortion weakens."}, "gap_on_the_k-mesh,_which_misses_Γ,_in_a_single_domain_and_with_the_walls_eV": {"r²SCAN+rVV10": [4.62, 4.55], "HSE06": [5.71, 5.64]}, "structure_in_r²SCAN+rVV10": {"about": "The atoms within 2.9 Å of the plane where the domains were joined, in Å.", "cell": [[5.078, 5.265, 0.0], [-5.078, 5.265, 0.0], [0.012, 0.0, 35.322]], "atoms": ["O -0.630 1.954 -2.140", "O -3.165 5.935 -2.136", "O -0.621 7.223 -2.150", "O -3.160 0.665 -2.133", "Zr 0.022 0.172 -1.168", "Zr 2.565 2.458 -1.168", "Zr 0.022 5.441 -1.169", "Zr -2.520 2.458 -1.170", "O 1.292 1.374 0.215", "O -1.246 6.524 0.215", "O 1.263 3.890 -0.223", "O 3.802 4.005 -0.223", "O 1.291 6.640 0.216", "O -1.248 1.258 0.218", "O -3.815 3.890 -0.223", "O -1.278 4.006 -0.221", "Zr -0.010 2.807 1.162", "Zr -2.545 5.088 1.164", "Zr -0.004 8.072 1.162", "Zr 2.531 5.092 1.161", "O 0.636 1.959 2.897", "O -1.900 5.946 2.898", "O 0.638 4.596 2.128", "O 3.185 3.309 2.135", "O -4.440 4.599 2.126", "O -1.904 3.306 2.142"]}, "run_times": ["r²SCAN+rVV10 relaxation of the unit cell, with starts or steps proposed by the learned potential PET-MAD, and its Berry phases (12 atoms): 73 s on 8 vCPUs (AMD EPYC).", "r²SCAN+rVV10 relaxations and elastic bands of a clean wall in the DFT code, with starts or steps proposed by the learned potential PET-MAD (84 atoms): 2,595 s on 8 vCPUs (AMD EPYC).", "r²SCAN+rVV10 single points, with a search for lower electronic states (84 atoms): 558 s on 8 vCPUs (AMD EPYC).", "r²SCAN+rVV10 relaxations of the alloy's two single domains, in the DFT code, with starts or steps proposed by the learned potential PET-MAD (168 atoms): 246 s on 16 vCPUs (AMD EPYC).", "r²SCAN+rVV10 relaxations of the alloy with the wall at one place, in the DFT code, with starts or steps proposed by the learned potential PET-MAD, 5 runs (168 atoms): 182 to 235 s each on 16 vCPUs (AMD EPYC).", "r²SCAN+rVV10 elastic bands of one step of the wall, in the DFT code, with starts or steps proposed by the learned potential PET-MAD, 3 runs (168 atoms): 2,268 to 3,245 s each on 16 vCPUs (Intel Xeon).", "r²SCAN+rVV10 single points, with a search for lower electronic states (168 atoms): 2,074 s on 16 vCPUs (Intel Xeon).", "r²SCAN relaxation of the unit cell, with starts or steps proposed by the learned potential PET-MAD, and its Berry phases (12 atoms): 61 s on 8 vCPUs (AMD EPYC).", "r²SCAN single points, with a search for lower electronic states (168 atoms): 1,952 s on 16 vCPUs (Intel Xeon).", "PBEsol relaxation of the unit cell, with starts or steps proposed by the learned potential PET-MAD, and its Berry phases (12 atoms): 63 s on 8 vCPUs (AMD EPYC).", "PBEsol single points, with a search for lower electronic states (168 atoms): 512 s on 16 vCPUs (Intel Xeon Platinum 8488C).", "LDA relaxation of the unit cell, with starts or steps proposed by the learned potential PET-MAD, and its Berry phases (12 atoms): 55 s on 8 vCPUs (AMD EPYC).", "LDA single points, with a search for lower electronic states (168 atoms): 322 s on 16 vCPUs (Intel Xeon).", "HSE06 relaxation of the unit cell, with starts or steps proposed by the learned potential PET-MAD (12 atoms): 63 s on 8 vCPUs (AMD EPYC).", "HSE06 single points, with a search for lower electronic states (168 atoms): 16,918 s on 16 vCPUs (AMD EPYC 9755)."]}